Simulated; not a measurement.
{"formula": "Ba2Ga6O11", "space_group": "Pnnm", "property": "point defect", "of": {"defect": "C on O's site", "site": ["O", "8h", 0.1442, 0.951, 0.1633]}, "method": {"name": "r²SCAN supercell at one k-point, searched from several starting structures in PBEsol, relaxed in VASP, given its energies by single points in our DFT code, corrected for its size, and set against HSE06's band edges", "program": "VASP 6.6.1 for the supercells' structures, with our DFT code for their energies, our DFT code for the band edges and the permittivity, and pydefect 0.10.1 for the correction", "known_error": "Twenty-four acceptors' levels were 0.26 eV from measured ones on average, and mostly too deep; formation energies were 0.5 eV off for Schottky and Frenkel pairs, nearly all in halides, and a like calculation of neutral oxygen vacancies was 0.8 eV off. All those tests but the oxygen vacancies' had VASP's energies for the supercells, and not our DFT code's. The cells weren't relaxed again in our DFT code, which would usually change the energies only slightly."}, "notes": ["No charge more positive than +4 was calculated, though it may reach one, so a level may be missing, and the formation energy too high. Each charge's spin was chosen at a k-point that splits degenerate levels, and in PBEsol unless another came close there, so a higher one may be the true one. Only the nearest neighbours are listed, so longer bonds may be left out. HSE06 often makes so wide a gap too narrow, by a few tenths of an eV or, in the widest, by over 2 eV, so levels may lie further from one edge or both than is given, and one just inside the true gap may be missed. The edges' error also passes into the formation energies of charged states, and of those with a shallow or localised carrier.", "The remaining notes are on the crystal's structure and ground state.", "The gap in r²SCAN is typically 20 to 30% too narrow, by our tests."], "structure": {"cell": {"a": 5.096, "b": 22.998, "c": 8.805}, "sites": [["Ba", "4g", 0.0335, 0.155, 0], ["Ba", "4g", 0.3936, 0.6402, 0], ["Ga", "2a", 0, 0, 0], ["Ga", "2c", 0, 0.5, 0], ["Ga", "4e", 0, 0, 0.3328], ["Ga", "8h", 0.0103, 0.4272, 0.3207], ["Ga", "8h", 0.1137, 0.2868, 0.2058], ["O", "4g", 0.0605, 0.2989, 0], ["O", "4g", 0.3275, 0.0546, 0], ["O", "4g", 0.3279, 0.456, 0], ["O", "8h", 0.0063, 0.6529, 0.3208], ["O", "8h", 0.0278, 0.7835, 0.2632], ["O", "8h", 0.1442, 0.951, 0.1633], ["O", "8h", 0.1777, 0.548, 0.1576]], "relaxed_in": "r²SCAN", "starting_structure": "a calculated one from the Materials Project"}, "values": {"host_band_gap_eV": 4.54, "stable_charges": [4, 2, 0, -1, -2], "further_charges_may_be_stable": true, "transition_levels": [{"charges": "+4/+2", "above_valence_band_eV": null, "below_conduction_band_eV": null}, {"charges": "+2/0", "above_valence_band_eV": 2.37, "below_conduction_band_eV": 2.16}, {"charges": "0/-1", "above_valence_band_eV": 2.73, "below_conduction_band_eV": 1.81}, {"charges": "-1/-2", "above_valence_band_eV": 4.02, "below_conduction_band_eV": 0.51}], "formation_energy_with_fermi_level_at_valence_band_top_eV": {"+4": null, "+3": -2.16, "+2": -0.52, "+1": 1.97, "0": 4.23, "-1": 6.96, "-2": 10.99}, "formation_energy_with_fermi_level_in_mid_gap_eV": 4.02, "growth_for_these_energies": {"favours_the_defect": "most", "chemical_potentials_from_elements_at_0_K_eV": {"C": 0.0, "O": -3.55}, "in_equilibrium_with": ["elemental C", "elemental Ga", "solid BaGa₂O₄ (structure by analogy)"]}, "unpaired_electrons": {"+4": 0, "+2": 0, "0": 2, "-1": 1, "-2": 0}}, "ground_state": {"method": "r²SCAN", "program": "our DFT code", "energy_above_hull_meV_per_atom": 0, "magnetic_order": "none"}, "notes_on_the_results": {"notes": ["Charges from +4 to −2 were calculated, in a supercell of 152 atoms whose images lie 10.2 Å apart. There, at one mean-value k-point, away from Γ, VASP relaxed 27 defect structures with PBEsol, and then, with r²SCAN, the best at each charge that the defect held. A relaxation stops, often at its first step in the second functional, once it is predicted to gain under 4 meV more in the first or 8 meV in the second, and that gain is counted. One that runs out of steps may have up to 50 meV left. The size correction (after Kumagai and Oba) uses a static permittivity of 11.5 to 13.1 by axis. Of three sites it is on the one that is lowest at a charge of −2, by 0.18 and 0.95 eV in PBEsol. Its other charges were started only there, and on another site its levels may differ. Of the seven sites that O has, only three were calculated.", "Aligned by the mean electrostatic potential, HSE06's valence-band top lies 0.76 eV below r²SCAN's, and its conduction-band bottom 0.34 eV above r²SCAN's, whose gap is 3.44 eV with the supercell's settings. Unless it is said below, a deep level stays put while those edges move, so its depth changes by that edge's shift.", "The formation energies and levels are from single points in our DFT code with r²SCAN, at the same k-point, on the structures that VASP relaxed: the perfect cell's and the defect's at charges of +4, +3, +2, +1, 0, −1 and −2. The elements' energies are our DFT code's too, as the chemical potentials are. The structures, the spins, the orbitals that decide which states count and the relaxation that follows a capture are VASP's. So are r²SCAN's own gap and band edges above.", "The level (+2/0) takes more than one electron at once (negative U), and there the charge +1 lies 0.11 eV higher.", "At a charge of −2, it has 3 Ga at 1.88 to 1.96 Å, where O had 3 Ga at 1.85 to 2.01 Å, and lies 0.3 Å off the site. At a charge of −1, with one unpaired electron and 70% of the atoms' spin on one C, it has 3 Ga at 1.90 to 1.97 Å, where O had 3 Ga at 1.85 to 2.01 Å. At a charge of 0, with two unpaired electrons and 63% of the atoms' spin on one C, it has 3 Ga at 1.92 to 2.14 Å, where O had 3 Ga at 1.85 to 2.01 Å. At a charge of +2, it has 1 O at 1.28 Å and 2 Ga at 1.94 to 2.00 Å, where O had 3 Ga at 1.85 to 2.01 Å (of which 1 Ga is now 3.34 Å away), and lies 1.2 Å off the site, and one O atom has moved 1.0 Å off its site. At a charge of +4, it has 2 O at 1.27 to 1.31 Å and 1 Ga at 1.98 Å, where O had 3 Ga at 1.85 to 2.01 Å (of which 2 Ga are now 2.53 to 3.25 Å away), and lies 1.0 Å off the site, and one O atom has moved 2.2 Å towards the defect's site.", "At a charge of +1 the defect can capture an electron from the conduction-band bottom, which frees 2.28 eV. Its luminescence isn't settled, since with the atoms held the charge of 0 didn't stay on the defect, so these numbers are only for information. The atoms then move, and give 2.55 eV to phonons, which is more than that, so it gives off no light. Of that relaxation, 0.06 eV is the correction for the cell's size, mostly for the ions' polarisation beyond it. The motion and its forces are only those within the cell. By the forces that set off that motion, the phonons' mean energy is 7 meV, and so the Huang–Rhys factor is 344. The two states' parabolas cross 0.01 eV up, which is the classical barrier to capture without light. Any error in HSE06's gap passes into these energies. This capture is at the level (+1/0), 2.26 eV above the valence-band top and 2.28 eV below the conduction-band bottom. That isn't among the levels above, since the state at a charge of +1 misses being stable by 0.11 eV where it comes nearest. In that state, with one unpaired electron and 54% of the atoms' spin on one C, it has 1 O at 1.48 Å and 3 Ga at 1.93 to 2.08 Å, where O had 3 Ga at 1.85 to 2.01 Å, and lies 0.7 Å off the site, and one O atom has moved 0.8 Å towards the defect's site. Stiff modes rule the phonons' mean energy, so the Huang–Rhys factor is a lower bound.", "O₂ is taken as no richer than at 1000 K and 1 bar, and all else is at 0 K. With the Fermi level near enough to the valence-band top its energy is below zero, so it would form until it had pushed the Fermi level back.", "At one or more charges, the potentials at the distant atoms, on which the correction for the supercell's size is aligned, disagree among themselves. So that correction is unusually uncertain there, and the values that it's likeliest to spoil aren't given."]}, "run_times": {"this_property": ["Our DFT code, r²SCAN single point (76 atoms, 15 k-points): 15 s on 16 vCPUs (AMD EPYC).", "Our DFT code, HSE06 single point with band energies (76 atoms, 6 k-points, bands at 1 k-point): 6.0 min on 32 vCPUs (Intel Xeon).", "Our DFT code, r²SCAN single point with band energies (76 atoms, 24 k-points, bands at 4 k-points): 31 s on 16 vCPUs (AMD EPYC).", "Our DFT code, r²SCAN DFPT Γ-point phonons, permittivity and Born charges with their ground state (76 atoms, 15 k-points, further k-points of its own for the field's response): 10 min on 16 vCPUs (AMD EPYC).", "pydefect, finite-size charge corrections, 31 runs: 2 to 5 s each on 4 vCPUs, summing to 93 s.", "Our DFT code, r²SCAN single point, 8 runs (152 atoms, 1 k-point): from 87 s (charged cell) to 9.5 min (spin-polarised, charged cell) on 4 vCPUs (Intel Xeon), summing to 33 min.", "Its runs, timed or not, include those on the perfect crystal, and any on an element, but not those behind its hull of competing phases."]}}